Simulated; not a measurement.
{"formula": "Nb2CAs", "space_group": "P6_3/mmc", "property": "sound speeds, the Debye temperature, and rough estimates of the thermal conductivity", "method": {"name": "Christoffel's equation for sound, starting from the crystal as relaxed in r²SCAN", "program": "VASP 6.6.1", "run_in": "r²SCAN", "by_quantity": ["Debye temperature, longitudinal speed of sound, transverse speed of sound: r²SCAN, from the elastic constants"], "in_general": "The elastic constants, from strained cells in the ground state's own method, give the speeds and the Debye temperature. Cahill's model gives the conductivity of a glass, and Slack's formula a rough one for the crystal, with no scattering calculated and the anharmonicity guessed from Poisson's ratio. In our test on 51 measured crystals, with r²SCAN's elastic constants, Slack's was typically off by a factor of 2.6, either way. The ground state's own program gives the stresses. Our own scripts fit the elastic constants to them, and apply the published formulas."}, "values": {"longitudinal_sound_speed_of_a_polycrystal_in_km/s": 7.03, "shear_sound_speed_of_a_polycrystal_in_km/s": 4.06, "Debye_mean_of_the_sound_speeds_in_km/s": 4.49, "highest_sound_speed_in_any_direction_in_km/s": 7.4, "lowest_sound_speed_in_any_direction_in_km/s": 3.58, "acoustic_impedance_of_a_polycrystal_in_MRayl": 55.4, "Debye_temperature_from_the_elastic_constants_in_K": 549, "least_lattice_thermal_conductivity_at_300_K_by_Cahill's_model_in_W/(m_K)": 1.17, "lattice_thermal_conductivity_at_300_K_by_Slack's_formula_in_W/(m_K)": null}, "structure": {"cell": {"a": 3.343, "c": 11.882}, "sites": [["Nb", "4f", "1/3", "2/3", 0.5943], ["C", "2a", 0, 0, 0], ["As", "2c", "1/3", "2/3", 0.25]], "relaxed_in": "r²SCAN", "starting_structure": "a calculated one from the Materials Project"}, "notes_on_the_results": {"notes": ["Sound, from the elastic constants by VASP's r²SCAN: in a polycrystal 7.03 km/s lengthwise and 4.06 in shear, from a bulk modulus of 216 GPa, a shear modulus of 130 GPa and a density of 7.88 g/cm³. Its acoustic impedance is 55.4 MRayl.", "The three waves' speeds in km/s are 6.67, 4.65 and 3.83 along a; 6.88, 4.65 and 4.65 along c. Over all directions they range from 3.58 to 7.40.", "Debye temperature: 549 K, from a mean speed of 4.49 km/s, which is over the single crystal's directions and weights the slowest waves most.", "Cahill's model gives 1.17 W/(m K) at 300 K for the conductivity that its lattice would have as a glass, which is roughly the least that it could have.", "In r²SCAN it is a metal, whose electrons carry and scatter heat, so Slack's estimate is left out."]}, "run_times": {"this_calculation": ["The learned potential PET-OMat, finite-difference Hessian to precondition DFT's relaxation, 4 runs (8 atoms): 11 to 13 s each on 4 vCPUs (AMD EPYC), summing to 47 s.", "VASP, r²SCAN relaxation in a fixed cell for the elastic constants, 2 runs (8 atoms, 2,400 k-points): 4.9 min (2 steps) and 8.0 min (3 steps) on 16 vCPUs (Intel Xeon).", "VASP, r²SCAN relaxation in a fixed cell for the elastic constants, 2 runs (8 atoms, 2,400 k-points, 3 steps): 22 to 27 min each on 32 vCPUs.", "Together these used 30 vCPU-hours."]}}